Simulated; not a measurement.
{"formula": "K2Cu(SO4)Cl2", "space_group": "Pnma", "property": "refractive index and optical absorption", "method": {"name": "r²SCAN by independent particles, moved to HSE06's gap, without excitons, local fields, phonons or spin–orbit coupling", "program": "dft", "known_error": "We have no test on magnets, and in our tests on 54 other crystals with direct gaps over 1.2 eV, it missed the refractive index measured below the gap by 3% on average."}, "notes": ["The onsets share the error of HSE06's gap. In our tests on nine magnetic oxides of copper, HSE06's gap was always wider than the measured one, by 1.4 eV on average.", "Coordinates of k are in the reciprocal axes of the conventional cell.", "The remaining notes are on the crystal's structure and ground state.", "r²SCAN can choose the wrong magnetic order, or give one to a crystal that really has none."], "caution": "Some of these results are doubtful; see the notes after them.", "structure": {"cell": {"a": 7.739, "b": 6.073, "c": 16.37}, "sites": [["K", "4c", 0.1173, 0.25, 0.2138], ["K", "4c", 0.1187, 0.25, 0.5949], ["Cu", "4c", 0.1199, 0.25, 0.9607], ["S", "4c", 0.1294, 0.25, 0.8017], ["Cl", "4c", 0.3389, 0.25, 0.0509], ["Cl", "4c", 0.3982, 0.25, 0.4521], ["O", "4c", 0.2758, 0.25, 0.8626], ["O", "4c", 0.4734, 0.25, 0.6425], ["O", "8d", 0.1325, 0.0516, 0.7511]], "relaxed_in": "r²SCAN", "starting_structure": "a measured one from the Crystallography Open Database"}, "values": {"refractive_index_at_long_wavelengths": 1.59, "electronic_permittivity": 2.52, "refractive_index_at_589_nm": 1.61, "refractive_index_at_589_nm_by_polarisation": {"along a": 1.6, "along b": 1.55, "along c": 1.67}, "birefringence_at_long_wavelengths": 0.095, "birefringence_at_589_nm": 0.111, "abbe_number": 42, "onset_of_direct_absorption_at_1_per_μm_eV": 4.46, "onset_above_band_gap_eV": 1.03, "onset_of_direct_absorption_at_10_per_μm_eV": 4.86, "direct_absorption_at_589_nm_per_μm": 0, "efficiency_of_an_ideal_solar_cell_0.5_μm_thick_by_direct_absorption_percent": 0.2}, "ground_state": {"method": "r²SCAN", "program": "dft", "energy_above_hull_meV_per_atom": 0, "magnetic_order": "ferromagnetic", "kind_of_order_is_decided_in_this_method": false}, "notes_on_the_results": {"notes": ["Every transition is moved up by 2.19 eV, which makes the least direct gap 3.67 eV, as in HSE06. The band gap in HSE06 is 3.44 eV, and without a phonon or the flip of a spin nothing is absorbed between the two.", "The transition across r²SCAN's least direct gap, at a point near k = (0.5, 0.45, 0.21), is forbidden or nearly so: its Kane energy 2|p|²/m is under 0.01 eV. The first transition at that point whose mean Kane energy is 1 eV or more lies 1.94 eV higher.", "Direct absorption that is under 1 per μm, but can still matter in a thick piece, begins at the least direct gap of 3.67 eV.", "Some polarisation reaches 1 per μm at 3.69 eV, but from 3.75 to 4.44 eV none does, and only at 4.51 eV do they all. By axis, it is first reached at 3.69 eV along a, 4.51 eV along b and 4.48 eV along c. In between, the strongest absorption falls back to 0.10 per μm, at 4.32 eV.", "Up to 11 eV, the mean ε₂, smoothed by 0.1 eV, has peaks of 0.86 at 4.9 eV, 2.1 at 5.6 eV and 1.0 at 6.7 eV.", "The shift exceeds the gap that it corrects, so the strength of the absorption near the edge is uncertain. Where that absorption is strong, the index is uncertain too, even at long wavelengths. In a magnet one shift for all transitions is crude, and those within an ion's own shell, which colour many such crystals, are missing. Local fields, which are strong in a molecule or a molecular ion, would lower the index most along its bonds, and can halve the birefringence.", "A weaker band lies below the main absorption, and the onset at 1 per μm may be either's.", "The remaining notes are on the crystal's structure and ground state.", "The magnetic order is undecided, since the lowest states are too close to rank with confidence.", "The gap depends on the order: in r²SCAN and on the same k-points, another state, with opposed spins and no net moment, has a gap that is 0.09 eV wider.", "Without a U, the gap in r²SCAN of a compound with moments on an open d shell can be several times too narrow."]}, "run_times": {"this_property": ["HSE06 single point with band energies (40 atoms, 12 k-points, bands at 9 k-points, spin-polarised): 93 s on 32 vCPUs (AMD EPYC).", "r²SCAN single point with independent-particle optics (40 atoms, 64 k-points, 313 bands, k·p interpolation between the k-points, spin-polarised): 2.9 min on 16 vCPUs (AMD EPYC).", "r²SCAN single point with independent-particle optics (40 atoms, 64 k-points, 1 k-point for the optics, 55 empty bands, spin-polarised): 2.0 min on 16 vCPUs (AMD EPYC).", "Together these used 2.1 vCPU-hours."]}}